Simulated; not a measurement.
{"formula": "CsNd2Ag3Te5", "space_group": "Cmcm", "property": "Bader charges", "method": {"name": "r²SCAN+rVV10, with Bader's analysis of the density", "program": "our DFT code", "known_error": "In our tests on ten compounds of lanthanides with 4f in the core, our DFT code's charge on the lanthanide was 0.03 to 0.08 e higher than VASP's, and no other element's differed by more."}, "notes": ["Sites are numbered by element in the order of the structure's list, and are given only where an element's atoms differ by 0.05 e or more.", "A Bader charge is not an oxidation state: in a salt it's usually smaller, and in an alloy it also counts how the atoms share the space.", "Our own script averages the atoms' charges, and gives any maximum of the density on a bond between two like atoms of a non-metal or metalloid to those atoms.", "The values leave out spin–orbit coupling.", "The remaining notes are on the crystal's structure and ground state.", "Nd is calculated as trivalent, with its 4f electrons held in the core, so their moment and levels are left out. Its PAW file is pslibrary's, regenerated with an added f projector that was set by agreement with VASP.", "r²SCAN+rVV10 puts Cu's and Ag's filled d levels too high, so such a compound's gap is typically 0.6 to 1.1 eV too narrow, and can close.", "With spin–orbit coupling a gap in r²SCAN+rVV10 is usually too narrow, so it needn't be nearer the real one than the gap without.", "The ground state's values with spin–orbit coupling are our DFT code's without it, plus the changes that VASP finds in r²SCAN, since our DFT code can't add it with our PAW files that hold 4f electrons in the core."], "caution": "The crystal's structure or ground state is in some doubt; see the notes after the results.", "structure": {"cell": {"a": 4.612, "b": 16.144, "c": 18.847}, "sites": [["Cs", "4c", 0, 0.0583, 0.25], ["Ag", "4c", 0, 0.34, 0.25], ["Ag", "8f", 0, 0.4146, 0.5277], ["Nd", "8f", 0, 0.1909, 0.5935], ["Te", "4c", 0, 0.7443, 0.25], ["Te", "8f", 0, 0.1714, 0.0731], ["Te", "8f", 0, 0.4411, 0.1209]], "relaxed_in": "r²SCAN+rVV10", "starting_structure": "a measured one from the Crystallography Open Database"}, "values": {"mean_charges_e": {"Cs": 0.77, "Ag": 0.1, "Nd": 1.75, "Te": -0.91}, "charges_of_unlike_sites_e": {"Ag1": 0.06, "Ag2": 0.12, "Te1": -0.87, "Te2": -0.97, "Te3": -0.88}, "mean_basin_volumes_Å3": {"Cs": 36.9, "Ag": 23.2, "Nd": 21.0, "Te": 40.4}}, "ground_state": {"method": "r²SCAN+rVV10", "program": "our DFT code", "energy_above_hull_meV_per_atom": 0, "magnetic_order_without_4f_moments": "none"}, "notes_on_the_results": {"notes": ["The remaining notes are on the crystal's structure and ground state.", "The ground state's band edges weren't searched for again with spin–orbit coupling, so its gap with that may be too wide."]}, "run_times": {"this_property": ["Our DFT code, r²SCAN+rVV10 single point with Bader charges (22 atoms, 54 k-points): 36 s on 16 vCPUs (AMD EPYC)."]}}